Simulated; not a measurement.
{"material": "amorphous As₇Se₆₀S₃₃", "nominal_atomic_percent": {"As": 7.0, "S": 33.0, "Se": 60.0}, "how_its_cells_were_made": "A learned potential (a NEP) cooled 6 melts of about 100 atoms (starting temperature 1200 K) at 0.7 K/ps, under 0.3 GPa, and another, PET-MAD, annealed them. VASP, in r²SCAN+rVV10 without spin, then relaxed each glass's atoms and volume at 0 K. The melts were cooled under a load, which was chosen to bring six trial glasses near their measured densities. So fast a quench leaves more disorder than a real glass has, and the composition may really crystallise or unmix.", "cell": "Number 3 of 6. One cell's values scatter about the glass's.", "atoms_in_the_cell": {"As": 6, "S": 33, "Se": 60}, "structure": {"method": "A learned potential's quench, last relaxed in r²SCAN+rVV10 by our DFT code.", "cubic_cell_side_angstrom": 14.323, "positions_angstrom": {"As": [[3.59, 9.87, 6.22], [3.72, 1.46, 0.75], [0.35, 3.11, 7.56], [12.55, 13.94, 3.15], [2.05, 13.04, 7.53], [9.23, 0.42, 6.47]], "S": [[1.22, 5.59, 9.62], [5.36, 0.74, 3.65], [1.47, 7.39, 10.58], [14.01, 2.07, 12.19], [12.82, 9.58, 12.73], [11.14, 0.42, 1.59], [9.52, 2.7, 10.03], [4.46, 11.95, 3.81], [0.29, 12.44, 12.05], [11.39, 0.09, 11.11], [5.77, 0.92, 9.55], [2.0, 8.61, 7.34], [4.14, 0.04, 10.38], [0.48, 1.2, 6.4], [7.28, 9.09, 4.5], [0.01, 5.71, 1.43], [6.3, 1.07, 12.81], [1.88, 3.54, 4.4], [3.08, 11.05, 10.55], [11.78, 8.57, 7.21], [0.03, 1.02, 3.06], [10.52, 12.9, 6.1], [0.7, 10.03, 8.01], [5.96, 13.06, 3.11], [13.87, 8.55, 3.51], [8.38, 9.27, 1.18], [2.71, 3.06, 11.52], [4.31, 8.56, 13.39], [9.87, 6.06, 2.36], [8.85, 10.61, 8.16], [3.47, 0.78, 2.95], [1.23, 1.72, 10.93], [11.48, 10.91, 13.55]], "Se": [[7.44, 11.44, 9.62], [3.07, 4.37, 9.77], [5.88, 6.6, 2.27], [8.88, 10.08, 3.12], [10.61, 3.48, 11.75], [6.86, 10.61, 0.27], [0.48, 4.71, 5.65], [1.71, 10.79, 12.28], [8.04, 5.27, 8.18], [5.3, 8.66, 11.41], [7.58, 3.75, 0.48], [12.28, 2.87, 7.82], [10.65, 7.55, 10.69], [12.92, 14.01, 9.48], [13.87, 10.88, 6.32], [3.9, 5.53, 2.57], [3.95, 4.24, 4.65], [8.19, 1.72, 13.64], [13.41, 7.69, 1.51], [5.76, 0.84, 7.3], [10.63, 11.94, 8.08], [4.09, 11.76, 7.62], [8.54, 7.53, 8.05], [13.03, 6.87, 7.8], [7.18, 13.42, 6.68], [6.89, 5.3, 11.41], [8.56, 0.62, 4.15], [10.94, 4.64, 1.05], [4.78, 6.84, 8.24], [11.55, 5.85, 9.38], [3.24, 6.64, 13.54], [1.06, 7.04, 12.72], [2.69, 0.85, 6.53], [4.73, 12.35, 11.24], [5.57, 8.82, 7.26], [5.94, 5.2, 7.04], [11.59, 2.52, 5.57], [12.9, 3.8, 11.2], [13.37, 11.87, 10.25], [0.22, 1.73, 0.98], [8.86, 10.82, 11.49], [12.88, 4.28, 2.32], [5.91, 4.58, 13.42], [11.86, 7.59, 12.72], [10.73, 4.8, 5.57], [11.79, 10.76, 1.42], [5.55, 8.82, 3.23], [2.55, 9.69, 1.67], [1.24, 12.22, 5.39], [1.75, 8.55, 3.56], [9.97, 7.9, 6.15], [5.28, 14.13, 0.01], [2.83, 11.97, 2.23], [9.43, 0.43, 10.31], [8.98, 4.92, 4.05], [10.03, 1.9, 2.82], [8.14, 12.1, 13.29], [7.36, 7.59, 11.73], [13.59, 12.21, 1.83], [1.79, 0.25, 0.01]]}}, "density": {"method": "The volume that VASP's r²SCAN+rVV10 gave after the learned potential's quench.", "known_error": "It was about 4% under the measured density in 32 chalcogenide glasses and films.", "g_per_cm3": 3.53}, "thermal_conductivity": {"method": "Calculated by the harmonic theory of Allen and Feldman, in r²SCAN+rVV10 without spin, by our plane-wave PAW DFT code. That relaxed the cell's atoms again at its volume, to 0.003 eV/Å, and found its force constants by perturbation theory, at 300 eV and Γ. They were interpolated to 4×4×4 wavevectors, with the long-ranged forces of the Born charges. A mode's diffusivity sums its couplings to the others by the heat flux, and we gave that sum's delta function a Gaussian's standard deviation of 0.43 meV, which is four spacings of the lower half of the modes. The modes have Bose–Einstein statistics, and the structure is frozen at every temperature. Anharmonicity, the long free paths of sound waves, any electrons' heat and a film's interfaces are left out.", "known_error": "It usually reads low, and it failed its check on changes. For about 35 chalcogenide glasses and films at room temperature, it gave a median of about 0.75 of the measured value, and 0.6 to 1.15 for eight in ten. Most bulk selenides read about 0.7, as did Ge₂Sb₂Te₅, the best-measured film, while one laboratory's films and two Te-rich glasses mostly read high. It followed the changes among bulk Ge–Ga–Se glasses, but among like tellurides it did worse than assuming none. Other temperatures are unchecked, and many such glasses soften or crystallise below 600 K.", "at_300_k_w_per_m_k": 0.127, "along_x_y_and_z_at_300_k_w_per_m_k": [0.139, 0.133, 0.11], "by_temperature_w_per_m_k": {"100 K": 0.119, "150 K": 0.124, "200 K": 0.126, "250 K": 0.127, "300 K": 0.127, "400 K": 0.128, "500 K": 0.128, "600 K": 0.128}}, "dielectric_response": {"method": "Perturbation theory in r²SCAN+rVV10 by our DFT code, on one shifted k-point, with the ions' part from the harmonic modes at Γ. One soft mode can dominate that part in a cell.", "known_error": "These weren't checked against measurements, and defect levels in a quenched cell's gap can inflate them. In 99 chalcogenide cells the electronic constant was a median 6% above that of a method in VASP, and the static one 9%.", "electronic_dielectric_constant": 6.18, "static_dielectric_constant": 7.14, "mean_born_charges_e": {"As": 1.47, "S": -0.26, "Se": 0.0}}, "run_times": ["r²SCAN+rVV10 relaxation, perturbation theory with a field and Allen–Feldman sums in our DFT code (99 atoms): 863 s on 16 vCPUs (AMD EPYC)."]}